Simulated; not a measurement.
{"formula": "CuAlS2", "space_group": "P-4m2", "property": "band gap under pressure", "method": {"name": "r²SCAN, from cells of slightly less and more volume with the shape and atoms relaxed, at 0 K", "program": "dft", "known_error": "In our tests of r²SCAN on nine mostly stiff crystals without moments, the gap's dE/d ln V was on average 1.0 eV from the measured one and its dE/dP 7 meV per GPa, though a soft crystal's error per GPa can be many times that."}, "notes": ["The remaining notes are on the crystal's structure and ground state.", "r²SCAN puts Cu's and Ag's filled d levels too high, so such a compound's gap is typically 0.6 to 1.1 eV too narrow, and can close."], "structure": {"cell": {"a": 3.709, "c": 5.326}, "sites": [["Cu", "1a", 0, 0, 0], ["Al", "1c", 0.5, 0.5, 0.5], ["S", "2g", 0, 0.5, 0.2529]], "relaxed_in": "r²SCAN", "starting_structure": "a calculated one from the Open Quantum Materials Database"}, "values": {"gap_slope_with_pressure_meV_per_GPa": 62.4, "gap_slope_with_log_volume_eV": -5.59, "least_direct_gap_slope_with_log_volume_eV": -5.59, "hydrostatic_bulk_modulus_GPa": 89.6}, "measured": ["Measured on CuAlS2 (chalcopyrite, I-42d): bulk modulus 94 GPa.", "Measured on CuAlS2 (I-42d): bulk modulus 99 GPa (300 K, X-ray diffraction under pressure)."], "ground_state": {"method": "r²SCAN", "program": "dft", "energy_above_hull_meV_per_atom": 13, "band_gap_eV": 1.96, "magnetic_order": "none"}, "notes_on_the_results": {"notes": ["With 2% less and more volume (steps of 0.02 in ln V), and the shape and atoms relaxed, the pressure changes by +1.87 and −1.71 GPa, which is a bulk modulus of 89.6 GPa. Each 1% of volume changes a by 0.30% and c by 0.39%.", "The r²SCAN gap changes by +112 meV when squeezed and by −112 meV when stretched, so dE/d ln V is −5.59 eV and dE/dP is 62.4 meV per GPa.", "The gap stays direct, so the least direct gap has nearly the same slope.", "The remaining notes are on the crystal's structure and ground state.", "The crystal lies 13 meV per atom above another structure of this formula, a measured one (COD 9009930) in space group I-42d."]}, "run_times": {"this_property": ["r²SCAN relaxation in a fixed cell, 5 runs (4 atoms, 490 k-points): from 7 s (1 step) to 13 s (3 steps) on 4 vCPUs (AMD EPYC), summing to 51 s.", "r²SCAN single point with band energies, 3 runs (4 atoms, 108 k-points, bands at 39 k-points): 5 to 9 s each on 4 vCPUs (AMD EPYC), summing to 22 s.", "Together these used 4.9 vCPU-minutes."]}}